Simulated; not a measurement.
{"formula": "Al4SiO8", "space_group": "C2/m", "property": "effective masses", "method": {"name": "r²SCAN without spin–orbit coupling or phonons, as the bare bands' conductivity masses, averaged over each edge's carriers at 300 K", "program": "The DFT code and BoltzTraP2 26.3.1", "known_error": "We have no test on bands as narrow as its holes', whose masses depend strongly on the functional, and whose real carriers often hop as small polarons, while in our tests the electrons' masses of 12 semiconductors were 8% off HSE06's."}, "notes": ["A carrier's mass is the harmonic mean over directions.", "The distance to the next band is the least at one k-point, among the states within 0.1 eV of the edge.", "Coordinates of k are in the reciprocal axes of the conventional cell.", "The remaining notes are on the crystal's structure and ground state.", "The gap in r²SCAN is typically 20 to 30% too narrow, by our tests."], "values": {"electron_mass_mₑ": 0.42, "electron_masses_by_direction_mₑ": {"along b": 0.39, "at 6° from [10−1]": 0.42, "at 12° from [101]": 0.46}, "electron_density_of_states_mass_mₑ": 0.42, "effective_density_of_conduction_states_at_300_K_per_cm3": 6.8e+18, "conduction_bottom_at": "Γ", "distance_to_the_next_conduction_band_eV": 2.05, "hole_mass_mₑ": 5.7, "hole_masses_by_direction_mₑ": {"along b": 3.8, "at 3° from the normal to the ab plane": 5.0, "at 3° from a": 15}, "hole_density_of_states_mass_mₑ": 6.8, "effective_density_of_valence_states_at_300_K_per_cm3": 4.5e+20, "valence_top_at": "zone-boundary point k = (1, 0, −0.5)", "distance_to_the_next_valence_band_eV": 0.42}, "structure": {"cell": {"a": 11.779, "b": 2.854, "c": 9.036, "beta": 125.56}, "sites": [["Al", "4i", 0.2415, 0, 0.6399], ["Al", "4i", 0.4611, 0, 0.2804], ["Si", "2a", 0, 0, 0], ["O", "4i", 0.1116, 0, 0.6974], ["O", "4i", 0.1577, 0, 0.2116], ["O", "4i", 0.3558, 0, 0.5391], ["O", "4i", 0.4427, 0, 0.0728]], "relaxed_in": "r²SCAN", "starting_structure": "a calculated one from the Open Quantum Materials Database"}, "ground_state": {"method": "r²SCAN", "program": "dft", "energy_above_hull_meV_per_atom": 61, "magnetic_order": "none"}, "run_times": {"this_property": ["r²SCAN single point with band energies, 5 runs (13 atoms, 80 k-points): from 6 s (bands at 128 k-points) to 14 s (bands at 320 k-points) on 16 vCPUs (AMD EPYC), summing to 44 s.", "r²SCAN single point with band energies (13 atoms, 80 k-points, bands at 1 k-point): 9 s on 4 vCPUs (AMD EPYC).", "BoltzTraP2, band interpolation and Boltzmann transport (13 atoms, 3 bands, 523 irreducible k-points): 8 s on 4 vCPUs (Intel Xeon).", "Together these used 13 vCPU-minutes."]}}